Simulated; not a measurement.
{"formula": "Ag2CdSiS4", "space_group": "I-42m", "property": "dielectric response", "method": {"name": "r²SCAN perturbation theory, at 0 K", "program": "dft"}, "notes": ["In our tests on crystals that have gaps under 1.5 eV and no Pb or Bi, the electronic permittivity was up to 40% off.", "The indices and the reflectance, at normal incidence, hold well below the gap and above the vibrations, and the polarisability is by Clausius and Mossotti's relation. A single permittivity is a mean over directions, and the single index and the reflectance follow from the mean electronic permittivity. The principal indices are listed lowest first, and the birefringence is their spread.", "Tensors have x along a and y in the plane of a and b, and a Born tensor is that of the atom at its site's listed position, with a row for each direction of the field.", "The listed frequencies are harmonic, at Γ and transverse, with each degenerate set given once. Stability away from Γ wasn't calculated.", "The static permittivity is for a cell that keeps its shape, so it leaves out any part from a piezoelectric strain.", "The remaining notes are on the crystal's structure and ground state.", "r²SCAN puts Cu's and Ag's filled d levels too high, so such a compound's gap is typically 0.6 to 1.1 eV too narrow, and can close."], "caution": "Some of these results are doubtful; see the notes after them.", "structure": {"cell": {"a": 5.548, "c": 11.576}, "sites": [["Ag", "4d", 0, 0.5, 0.25], ["Cd", "2a", 0, 0, 0], ["Si", "2b", 0, 0, 0.5], ["S", "8i", 0.2173, 0.2173, 0.3884]], "relaxed_in": "r²SCAN", "starting_structure": "a calculated one, made by putting other elements into a structure from the Materials Project or the Crystallography Open Database and relaxing it with the learned potential PET-OMat"}, "values": {"static_permittivity": 8.93, "electronic_permittivity": 5.86, "ionic_permittivity": 3.07, "refractive_index": 2.42, "principal_refractive_indices": [2.41, 2.41, 2.444], "birefringence": 0.034, "reflectance_below_the_gap": 0.173, "electronic_polarisability_Å3_per_formula_unit": 26.3, "static_permittivity_tensor": [[9.43, 0, 0], [0, 9.43, 0], [0, 0, 7.95]], "electronic_permittivity_tensor": [[5.81, 0, 0], [0, 5.81, 0], [0, 0, 5.97]], "born_charges_e": [{"site": "Ag", "mean": 1.06, "tensor": [[1.0, -0.06, 0], [0.06, 1.0, 0], [0, 0, 1.18]]}, {"site": "Cd", "mean": 2.32, "tensor": [[2.67, 0, 0], [0, 2.67, 0], [0, 0, 1.62]]}, {"site": "Si", "mean": 2.97, "tensor": [[3.0, 0, 0], [0, 3.0, 0], [0, 0, 2.91]]}, {"site": "S", "mean": -1.85, "tensor": [[-1.91, -0.71, 0.43], [-0.71, -1.91, 0.43], [0.36, 0.36, -1.72]]}], "infrared_active_frequencies_cm-1": [36, 63, 81, 154, 155, 238, 262, 294, 474, 505], "permittivity_that_each_adds": [0.15, 0.05, 0.03, 1.41, 0.35, 0.04, 0.21, 0.06, 0.55, 0.22], "other_optical_frequencies_cm-1": [53, 229, 277, 281, 388], "highest_polar_longitudinal_frequency_cm-1": 532}, "ground_state": {"method": "r²SCAN", "program": "dft", "energy_above_hull_meV_per_atom": 14, "magnetic_order": "none"}, "notes_on_the_results": {"notes": ["The k-mesh may be coarse for the vibrations. It wasn't refined further, since a small error in their forces would change the static permittivity by under 4%.", "Of the 3.07 that the ions add to the mean permittivity, 1.41 comes from the vibration at 154 cm⁻¹ (kinetic energy 53% S, 20% Cd, 15% Ag and 12% Si), 0.55 from that at 474 cm⁻¹ (62% Si and 38% S) and 0.35 from that at 155 cm⁻¹ (45% S, 37% Ag and 17% Si). The lowest vibration that adds 0.1 or more is at 36 cm⁻¹ (47% Ag, 40% Cd and 12% S), and adds 0.15. The polar vibrations' mean frequency, weighted by what each adds and taken over inverse squares, is 120 cm⁻¹.", "The lowest optical vibration's kinetic energy is 47% Ag, 40% Cd and 12% S, and the highest one's 65% Si and 35% S.", "The remaining notes are on the crystal's structure and ground state.", "The crystal lies 14 meV per atom above another structure of this formula, one built by analogy with a form of Li₂CdSiS₄, in space group Pmn2_1."], "on_the_method": {"known_error": "In our tests against measurements, in r²SCAN, electronic permittivities over 5, in transition metals' compounds, were typically 16% too high (12 crystals), and static ones under 20 in those compounds were 13% off (10, mostly measured at room temperature)."}}, "run_times": {"this_property": ["r²SCAN DFPT Γ-point phonons, permittivity and Born charges with their ground state (8 atoms, 75 k-points, further k-points of its own for the field's response): 87 s on 4 vCPUs (Intel Xeon Platinum 8488C)."]}}